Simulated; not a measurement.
{"formula": "Ba3Mg3Sn8", "space_group": "Immm", "property": "Bader charges", "method": {"name": "r²SCAN, with Bader's analysis of the density", "program": "our DFT code", "known_error": "In our tests on over 100 crystals, our DFT code's and VASP's mean charges of an element differed by 0.01 e in the median, and by about 0.3 e at most, in perchlorates, where our DFT code's match a calculation with all the electrons."}, "notes": ["Sites are numbered by element in the order of the structure's list, and are given only where an element's atoms differ by 0.05 e or more.", "A Bader charge is not an oxidation state: in a salt it's usually smaller, and in an alloy it also counts how the atoms share the space.", "Our own script averages the atoms' charges, and gives any maximum of the density on a bond between two like atoms of a non-metal or metalloid to those atoms.", "Electrons between the atoms, as in an electride, count as an atom's unless the density has a maximum there.", "The values leave out spin–orbit coupling.", "The remaining notes are on the crystal's structure and ground state.", "r²SCAN puts grey tin, the reference for Sn, about 0.1 eV per atom too far below white tin, the metal (against the real difference in Mehl et al., arXiv:2010.07168). So a metal's formation energy can be about 0.1 eV too high for each Sn atom, as our fit to measured intermetallics also finds, with a wide scatter. That changes its energy above the hull only where elemental Sn is a competing phase."], "caution": "The crystal's structure or ground state is in some doubt; see the notes after the results.", "structure": {"cell": {"a": 4.582, "b": 10.5, "c": 18.708}, "sites": [["Ba", "2a", 0, 0, 0], ["Ba", "4i", 0, 0, 0.2672], ["Mg", "2d", 0.5, 0, 0.5], ["Mg", "4h", 0, 0.1955, 0.5], ["Sn", "8l", 0, 0.3166, 0.1223], ["Sn", "8l", 0, 0.3545, 0.366]], "relaxed_in": "r²SCAN", "starting_structure": "a calculated one from the Alexandria database"}, "values": {"mean_charges_e": {"Ba": 1.27, "Mg": 1.22, "Sn": -0.93}, "charges_of_unlike_sites_e": {"Ba1": 1.22, "Ba2": 1.29, "Mg1": 1.06, "Mg2": 1.3, "Sn1": -1.04, "Sn2": -0.82}, "mean_basin_volumes_Å3": {"Ba": 30.2, "Mg": 11.7, "Sn": 40.5}}, "ground_state": {"method": "r²SCAN", "program": "our DFT code", "energy_above_hull_meV_per_atom": 115, "magnetic_order": "none"}, "notes_on_the_results": {"notes": ["The remaining notes are on the crystal's structure and ground state.", "The crystal's relaxation moved far from the starting structure."]}, "run_times": {"this_property": ["Our DFT code, r²SCAN single point with Bader charges (14 atoms, 225 k-points): 19 s on 16 vCPUs (Intel Xeon)."]}}